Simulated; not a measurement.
{"formula": "BaLaCuTe2Se", "space_group": "Cmcm", "property": "phonon spectrum", "method": {"name": "harmonic phonons by finite displacements in r²SCAN+rVV10", "program": "The DFT code for the forces and phonopy 4.13 for the interpolation, with our own scripts for the force constants and sums", "known_error": "In our tests of r²SCAN on insulators without moments, the highest optical frequency at Γ, without any longitudinal shift, was typically 1.3% from the measured one (91 crystals) and the entropy at 298 K 1.2% (62), with nine in ten within about 6 and 4%, but one soft polar mode was 30% too low."}, "notes": ["The force constants are from frozen waves at 6 distinct wavevectors, on a superlattice that is at least 8 Å across.", "The LO–TO splitting is from Born charges and ε∞ found by perturbation theory with r²SCAN.", "The optical frequencies at Γ are without the shift of the longitudinal modes.", "On a superlattice under 10 Å across the displacements may be off by 5% or more, since it has few of the long waves on which they rest.", "The sums over the modes are given whether or not the crystal survives to each temperature, and leave out anharmonicity and thermal expansion.", "An instability between the calculated wavevectors could be missed, as could a weak one to a uniform strain.", "The Debye temperature is that of a Debye spectrum with the same mean frequency, and can lie far from the usual one, which rests on the sound waves.", "The dispersion's lines are in the reciprocal axes of the conventional cell, and run from Γ up to the wave that doubles the primitive cell. A point with * is interpolated, which is least sure for the lowest branches, and can make a real mode imaginary. At ζ = 0 the longitudinal modes have their shift for that direction. On a superlattice under 10 Å across, a low mode with * can be off by half or more, as one was in our test of HfVGe.", "Wavevectors q are in the reciprocal axes of the conventional cell. After ≡ comes the shortest equivalent one.", "The values leave out spin–orbit coupling.", "The remaining notes are on the crystal's structure and ground state.", "r²SCAN+rVV10 puts Cu's and Ag's filled d levels too high, so such a compound's gap is typically 0.6 to 1.1 eV too narrow, and can close.", "With spin–orbit coupling a gap in r²SCAN+rVV10 is usually too narrow, so it needn't be nearer the real one than the gap without."], "values": {"has_imaginary_modes": false, "highest_frequency_cm-1": 205, "optical_frequencies_at_gamma_cm-1": [39, 39, 48, 50, 60, 62, 65, 72, 74, 75, 79, 80, 83, 92, 99, 104, 108, 109, 113, 116, 118, 122, 123, 132, 132, 133, 144, 148, 151, 155, 160, 176, 183], "highest_longitudinal_frequency_at_gamma_cm-1": 205, "frequencies_at_zone_boundary_cm-1": {"q = (0, 0, 1/2)": [28, 28, 29, 29, 40, 40, 47, 47, 71, 71, 73, 73, 80, 80, 87, 87, 96, 96, 102, 102, 108, 108, 119, 119, 121, 121, 134, 134, 142, 142, 147, 147, 154, 154, 198, 198], "q = (1, 0, 0) ≡ (0, 1, 0)": [30, 36, 38, 39, 44, 48, 50, 52, 55, 57, 60, 66, 70, 78, 85, 88, 94, 96, 97, 112, 115, 116, 119, 120, 122, 126, 132, 136, 136, 142, 146, 153, 161, 174, 176, 180], "q = (1, 0, 1/2) ≡ (0, 1, 1/2)": [35, 35, 38, 38, 47, 47, 50, 50, 62, 62, 63, 63, 76, 76, 85, 85, 97, 97, 105, 105, 113, 113, 120, 120, 121, 121, 135, 135, 138, 138, 141, 141, 167, 167, 188, 188], "q = (1/2, 1/2, 0)": [49, 51, 55, 56, 59, 60, 64, 68, 68, 69, 69, 71, 73, 74, 82, 93, 96, 104, 112, 115, 117, 119, 121, 128, 128, 131, 132, 133, 138, 141, 145, 146, 156, 158, 174, 177], "q = (1/2, 1/2, 1/2)": [52, 52, 53, 53, 62, 62, 64, 64, 71, 71, 73, 73, 74, 74, 87, 87, 102, 102, 114, 114, 116, 116, 123, 123, 128, 128, 134, 134, 136, 136, 142, 142, 157, 157, 181, 181]}, "dispersion_cm-1": {"(ζ, 0, 0)": {"ζ = 0": [0, 0, 0, 39, 40, 48, 50, 60, 62, 65, 72, 74, 75, 79, 80, 83, 92, 99, 104, 109, 109, 113, 116, 118, 122, 132, 132, 133, 144, 148, 151, 155, 160, 165, 176, 183], "ζ = 1/2*": [51, 51, 56, 57, 57, 60, 63, 65, 67, 69, 71, 72, 74, 75, 81, 86, 104, 105, 108, 115, 115, 120, 123, 125, 129, 131, 132, 133, 138, 141, 145, 146, 156, 158, 174, 177], "ζ = 1": [30, 36, 38, 39, 44, 48, 50, 52, 55, 57, 60, 66, 70, 78, 85, 88, 94, 96, 97, 112, 115, 116, 119, 120, 122, 126, 132, 136, 136, 142, 146, 153, 161, 174, 176, 180]}, "(0, ζ, 0)": {"ζ = 0": [0, 0, 0, 39, 39, 48, 50, 60, 62, 65, 74, 75, 75, 79, 80, 83, 99, 99, 104, 108, 109, 116, 117, 118, 122, 123, 132, 133, 136, 144, 148, 151, 160, 175, 176, 183], "ζ = 1/2*": [22, 25, 35, 38, 40, 41, 51, 53, 59, 60, 66, 71, 74, 77, 83, 89, 98, 98, 100, 109, 113, 116, 116, 119, 123, 124, 132, 134, 136, 144, 146, 157, 157, 174, 176, 182], "ζ = 1": [30, 36, 38, 39, 44, 48, 50, 52, 55, 57, 60, 66, 70, 78, 85, 88, 94, 96, 97, 112, 115, 116, 119, 120, 122, 126, 132, 136, 136, 142, 146, 153, 161, 174, 176, 180]}, "(0, 0, ζ)": {"ζ = 0": [0, 0, 0, 39, 39, 49, 50, 60, 62, 65, 72, 74, 76, 79, 80, 91, 92, 99, 104, 108, 109, 113, 116, 118, 122, 123, 132, 133, 140, 144, 148, 152, 155, 160, 183, 205], "ζ = 1/4*": [15, 15, 27, 38, 39, 42, 43, 59, 65, 67, 72, 77, 78, 79, 81, 91, 91, 100, 104, 108, 108, 108, 117, 119, 121, 122, 133, 134, 139, 145, 148, 152, 153, 155, 190, 203], "ζ = 1/2": [28, 28, 29, 29, 40, 40, 47, 47, 71, 71, 73, 73, 80, 80, 87, 87, 96, 96, 102, 102, 108, 108, 119, 119, 121, 121, 134, 134, 142, 142, 147, 147, 154, 154, 198, 198]}}, "density_of_states": {"bin_width_cm-1": 20, "percent_of_modes": [0, 3, 15, 20, 9, 15, 18, 12, 3, 4, 0]}, "mean_frequency_cm-1": 102, "mean_frequency_by_element_cm-1": {"Ba": 79, "La": 111, "Cu": 90, "Te": 100, "Se": 130}, "debye_temperature_of_the_mean_frequency_K": 195, "widest_gap_cm-1": 0, "zero_point_energy_meV_per_atom": 18.9, "vibrational_free_energy_meV_per_atom": {"50 K": 17, "100 K": 10, "200 K": -20, "298 K": -61, "600 K": -233, "1000 K": -521}, "vibrational_entropy_J_per_K_mol_atoms": {"50 K": 8.1, "100 K": 20.1, "200 K": 35.7, "298 K": 45.3, "600 K": 62.5, "1000 K": 75.2}, "isochoric_heat_capacity_J_per_K_mol_atoms": {"50 K": 13.3, "100 K": 20.6, "200 K": 23.7, "298 K": 24.4, "600 K": 24.8, "1000 K": 24.9}, "isochoric_specific_heat_at_298_K_J_per_g_K": 0.217, "mean_on_site_force_constant_N_per_m": {"Ba": 56, "La": 115, "Cu": 37, "Te": 84, "Se": 86}, "rms_displacement_along_one_axis_at_298_K_Å": {"Ba": 0.111, "La": 0.094, "Cu": 0.169, "Te": 0.1, "Se": 0.097}, "rms_displacement_along_one_axis_at_0_K_Å": {"Ba": 0.042, "La": 0.037, "Cu": 0.062, "Te": 0.04, "Se": 0.044}, "rms_displacement_by_axis_at_298_K_Å": {"Ba": {"a": 0.097, "b": 0.11, "c": 0.125}, "La": {"a": 0.089, "b": 0.104, "c": 0.089}, "Cu": {"a": 0.233, "b": 0.132, "c": 0.119}, "Te": {"a": 0.097, "b": 0.098, "c": 0.105}, "Se": {"a": 0.101, "b": 0.104, "c": 0.086}}}, "structure": {"cell": {"a": 4.448, "b": 14.692, "c": 11.268}, "sites": [["Ba", "4c", 0, 0.272, 0.25], ["La", "4a", 0, 0, 0], ["Cu", "4c", 0, 0.5324, 0.25], ["Te", "8f", 0, 0.3542, 0.5698], ["Se", "4c", 0, 0.9379, 0.25]], "relaxed_in": "r²SCAN+rVV10", "starting_structure": "a calculated one from the Open Quantum Materials Database"}, "ground_state": {"method": "r²SCAN+rVV10", "program": "dft", "energy_above_hull_meV_per_atom": 7, "magnetic_order": "none"}, "notes_on_the_results": {"notes": ["The zone's boundary is listed only where a wave doubles the cell. The softest mode there has 39% of its kinetic energy on Te, 24% on Ba, 21% on La and 10% on Se, and moves the atoms mostly along b.", "The spectrum has no gap wider than 6 cm⁻¹."]}, "run_times": {"this_property": ["r²SCAN+rVV10 single point (12 atoms, 96 k-points): 29 s on 4 vCPUs (AMD EPYC).", "r²SCAN+rVV10 single point, 54 runs: from 14 s (12 atoms, 96 k-points) to 57 s (24 atoms, 48 k-points) on 16 vCPUs (AMD EPYC), summing to 34 min.", "r²SCAN DFPT permittivity and Born charges with their ground state (12 atoms, 80 k-points, further k-points of its own for the field's response): 77 s on 16 vCPUs (AMD EPYC).", "phonopy, phonon spectrum and thermal properties from given force constants (12 atoms): 2 s on 4 vCPUs (AMD EPYC).", "phonopy, phonon density of states from given force constants (12 atoms): 2 s on 4 vCPUs (AMD EPYC).", "phonopy, phonon dispersion from given force constants (12 atoms): 1 s on 4 vCPUs (AMD EPYC).", "Together these used 9.3 vCPU-hours."]}}